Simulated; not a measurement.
{"formula": "BaAu2GaGe", "space_group": "I-4m2", "property": "relaxed structure and formation energy", "method": {"name": "r²SCAN", "program": "our DFT code", "known_error": "On alloys and other crystals with few anions or none in our tests, it missed measured formation enthalpies by 0.05 eV per atom and volumes by 1.5% on average. Its competing phases and elements may have used any of our builds. Put on one zero, their energies agreed within 0.13 meV per atom in nine of ten, but about one magnetic run in fifty ended in another state."}, "notes": ["A learned potential took the relaxation's first steps, and DFT finished it. No distortion of lower symmetry was looked for, except any that an order of spins or orbitals brings, so the crystal may be unstable against one.", "The values with spin–orbit coupling rest on a further run, with no atom moved. All the others leave it out. In our tests on six compounds, our DFT code and VASP differed by 0.01 eV per atom on average in the coupling's effect on the formation energy.", "The hull is built from a list of measured and predicted phases of these elements, in the same method. Most of those were relaxed by a learned potential and then loosely by DFT, which in a few left the potential's cell as it was.", "In our tests the cohesive energies of 22 transition metals missed by 0.4 eV per atom on average, and a compound carries its elements' errors in proportion.", "The states at the Fermi level are averaged over about 0.1 eV.", "The formation energy is relative to bcc Ba, fcc Au, α-Ga and diamond Ge.", "Our list of phases has no other structure of this formula, so none was compared."], "structure": {"cell": {"a": 4.625, "c": 10.854}, "sites": [["Ba", "2a", 0, 0, 0], ["Au", "4e", 0, 0, 0.3653], ["Ga", "2c", 0, 0.5, 0.25], ["Ge", "2d", 0, 0.5, 0.75]], "relaxed_in": "r²SCAN", "before_relaxation": {"source": "a calculated one from the Alexandria database", "space_group": "I-4m2", "cell": {"a": 4.631, "c": 11.161}, "sites": [["Ba", "2a", 0, 0, 0], ["Au", "4e", 0, 0, 0.3695], ["Ga", "2c", 0, 0.5, 0.25], ["Ge", "2d", 0, 0.5, 0.75]]}}, "values": {"formation_energy_eV_per_atom": -0.553, "energy_above_hull_meV_per_atom": 38, "cohesive_energy_eV_per_atom": 3.67, "band_gap_eV": 0.0, "states_at_fermi_level_per_eV_per_atom": 0.44, "unenhanced_sommerfeld_coefficient_mJ_per_K2_per_mol_of_atoms": 1.03, "density_g_per_cm3": 9.63, "volume_Å3_per_atom": 23.22, "magnetic_order": "none", "formation_energy_with_spin_orbit_eV_per_atom": -0.572, "band_gap_with_spin_orbit_eV": 0.0, "states_at_fermi_level_with_spin_orbit_per_eV_per_atom": 0.44, "dimensions_of_bonding": 3, "is_polar": false, "nearest_neighbours_Å": {"Au–Ga": 2.63, "Au–Ge": 2.63, "Ba–Ga": 3.57}, "neighbours": {"Ba": "4 Ga at 3.57 Å, 4 Ge at 3.57 Å and 8 Au at 3.58 Å", "Au": "2 Ga at 2.63 Å, 2 Ge at 2.63 Å, 1 Au at 2.92 Å and 4 Ba at 3.58 Å", "Ga": "4 Au at 2.63 Å, 4 Ge at 3.27 Å and 4 Ba at 3.57 Å", "Ge": "4 Au at 2.63 Å, 4 Ga at 3.27 Å and 4 Ba at 3.57 Å"}, "lowest_mixture_of_other_formulas": [{"formula": "BaAu3Ga2", "space_group": "Cmcm", "share_of_atoms": 0.6, "formation_energy_eV_per_atom": -0.591, "structure_is_from": "Alexandria"}, {"formula": "Ba2AuGe3", "space_group": "Fmmm", "share_of_atoms": 0.194, "formation_energy_eV_per_atom": -0.731, "structure_is_from": "OQMD"}, {"formula": "Ba4Au3Ge20", "space_group": "Pm-3n", "share_of_atoms": 0.114, "formation_energy_eV_per_atom": -0.365, "structure_is_from": "the Materials Project"}, {"formula": "BaAu3Ge", "space_group": "P4/nmm", "share_of_atoms": 0.091, "formation_energy_eV_per_atom": -0.582, "structure_is_by_analogy": true}], "energy_above_that_mixture_meV_per_atom": 38}, "notes_on_the_results": {"notes": ["No lower state came from starting with parallel spins."]}, "run_times": {"relaxation_and_ground_state": ["The learned potential PET-MAD, first guess at the structure, which DFT may not use (5 atoms): 9 s on 4 vCPUs (AMD EPYC).", "Our DFT code, r²SCAN single point, 5 runs (5 atoms): from 13 s (288 k-points, light settings) to 21 s (864 k-points) on 4 vCPUs (Intel Xeon), summing to 87 s.", "Our DFT code, r²SCAN relaxation (5 atoms, 400 k-points, 5 steps): 32 s on 4 vCPUs (Intel Xeon).", "Our DFT code, r²SCAN single point with band energies (5 atoms, 400 k-points, bands at 172 k-points): 41 s on 4 vCPUs (Intel Xeon).", "Our DFT code, r²SCAN single point with density of states (5 atoms, 147 k-points, 1,176-point k-mesh for the density of states): 20 s on 4 vCPUs (Intel Xeon).", "Our DFT code, r²SCAN+SOC single point with density of states (5 atoms, 147 k-points, 1,176-point k-mesh for the density of states): 20 s on 16 vCPUs (Intel Xeon).", "Together these used 18 vCPU-minutes."]}}